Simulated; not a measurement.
{"formula": "RbMgF3", "space_group": "P6_3/mmc", "property": "point defect", "of": {"defect": "Li on Mg's site", "site": ["Mg", "4f", "1/3", "2/3", 0.6528]}, "method": {"name": "DD-RSH-CAM supercell at one k-point, with the atoms held where r²SCAN left them after a search in PBEsol, and corrected for its size", "program": "VASP 6.6.1, with our DFT code for the band gap and the permittivities, and pydefect 0.10.1 for the correction", "known_error": "Four deep acceptors' levels were 0.4 to 1.2 eV deeper than measured."}, "notes": ["Only the nearest neighbours are listed, so longer bonds may be left out.", "In our tests on seven alkali halides, DD-RSH-CAM's gap was within 0.45 eV of the measured one in five, and 0.8 and 1.3 eV too wide in the two fluorides. So this gap may be too wide, and levels may lie nearer one edge or both than is given.", "The remaining notes are on the crystal's structure and ground state.", "The gap of a halide in r²SCAN is typically 25 to 35% too narrow, by our tests."], "caution": "Some of these results are doubtful; see the notes after them.", "structure": {"cell": {"a": 5.827, "c": 14.191}, "sites": [["Rb", "2b", 0, 0, 0.25], ["Rb", "4f", "1/3", "2/3", 0.0977], ["Mg", "2a", 0, 0, 0], ["Mg", "4f", "1/3", "2/3", 0.6528], ["F", "6h", 0.5202, 0.0404, 0.25], ["F", "12k", 0.1659, 0.3318, 0.5797]], "relaxed_in": "r²SCAN", "starting_structure": "a calculated one from the Materials Project"}, "values": {"host_band_gap_eV": 13.6, "stable_charges": [0, -1], "further_charges_may_be_stable": true, "transition_levels": [{"charges": "0/-1", "above_valence_band_eV": 4.42, "below_conduction_band_eV": 9.18}]}, "ground_state": {"method": "r²SCAN", "program": "our DFT code", "energy_above_hull_meV_per_atom": 0, "magnetic_order": "none"}, "notes_on_the_results": {"notes": ["Charges from +1 to −1 were calculated, in a supercell of 90 atoms whose images lie 10.1 Å apart. There, at one mean-value k-point, away from Γ, VASP relaxed ten defect structures with PBEsol, and then, with r²SCAN, the best at each charge that the defect held. A relaxation stops, often at its first step in the second functional, once it is predicted to gain under 4 meV more in the first or 8 meV in the second, and that gain is counted. One that runs out of steps may have up to 50 meV left. The size correction (after Kumagai and Oba) uses a static permittivity of 5.6 to 6.0 by axis. Of two sites it is on the one that is lowest at a charge of −1, by 0.12 eV in PBEsol. Its other charges were started only there, and on another site its levels may differ.", "VASP then ran DD-RSH-CAM on three of the defect's structures and on the perfect cell, with the atoms held. Those are the states that were stable in r²SCAN or might become so, and the hybrid hasn't tested any other charge. The valence-band top is the perfect cell's highest level, moved by r²SCAN's step from its k-point to the true top, and the gap of 13.6 eV is DD-RSH-CAM's by our DFT code. DD-RSH-CAM's share of exact exchange falls from 100% at short range to 48% at long range, which is the inverse of the crystal's electronic permittivity, and is half way between at 0.3 Å.", "As the Fermi level rises through the gap, the defect's charge goes from 0 to −1. (0/−1) lies 4.42 eV above the valence-band top and 9.18 eV below the conduction-band bottom. No positive state was found to be stable in the gap (but no starting structure put a second hole into the first one's distortion).", "Counting from the valence-band top, the study from r²SCAN's energies, in HSE06's gap of 9.3 eV, has (0/−1) at 3.13 eV. That puts (0/−1) 6.17 eV below HSE06's conduction-band bottom. That study's energy at a charge of 0 isn't plain r²SCAN's, whose self-interaction tends to spread a carrier. The trapped hole's energy is taken from its orbital, as calculated in the same structure without that carrier.", "At a charge of −1, it has 6 F at 2.05 to 2.14 Å, where Mg had 6 F at 1.98 to 2.02 Å. At a charge of 0, with one unpaired electron and 98% of the atoms' spin on two F, it has 6 F at 1.91 to 2.27 Å, where Mg had 6 F at 1.98 to 2.02 Å.", "With self-interaction taken out, the study in r²SCAN traps a hole 3.13 eV from the valence-band top, at a charge of 0. Methods can differ by half an eV or more on such a carrier, even on one structure.", "Another form of this crystal is 4 meV per atom lower, so this one may be unstable to a distortion that this supercell can't hold."]}, "run_times": {"this_property": ["Our DFT code, r²SCAN DFPT permittivity and Born charges with their ground state (30 atoms, 32 k-points, further k-points of its own for the field's response): 23 s on 16 vCPUs (Intel Xeon).", "Our DFT code, RPA@r²SCAN dielectric matrix at one q-point with its ground state (30 atoms, 4 k-points, 1,741 empty bands, 150 eV screening cutoff): 2.5 min on 16 vCPUs (Intel Xeon).", "Our DFT code, DD-RSH-CAM single point (30 atoms, 32 k-points): 2.2 min on 16 vCPUs (Intel Xeon).", "Our DFT code, r²SCAN single point (30 atoms, 32 k-points): 17 s on 4 vCPUs (AMD EPYC).", "Our DFT code, HSE06 single point (30 atoms, 32 k-points): 97 s on 16 vCPUs (AMD EPYC).", "Our DFT code, r²SCAN single point with band energies (30 atoms, 50 k-points, bands at 4 k-points): 20 s on 4 vCPUs (AMD EPYC).", "Our DFT code, r²SCAN DFPT Γ-point phonons, permittivity and Born charges with their ground state (30 atoms, 32 k-points, further k-points of its own for the field's response): 47 s on 16 vCPUs (AMD EPYC).", "pydefect, finite-size charge corrections, 17 runs: 2 to 4 s each on 4 vCPUs, summing to 45 s.", "Its runs, timed or not, include those on the perfect crystal, and the semilocal search for the defect's structures."]}}